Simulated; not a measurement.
{"formula": "Sm3GaO6", "space_group": "Cmc2_1", "property": "Raman spectrum", "method": {"name": "harmonic modes at Γ, from force constants, Born charges and Raman tensors by perturbation theory in r²SCAN, with Placzek's formula for a powder's areas at 532 nm and 300 K, off resonance", "program": "Our DFT code, with our own scripts for the modes, their symmetries and their areas", "known_error": "In our tests on 40 insulators, half of 110 measured Raman lines were met within 1.4%, and nine in ten within 7%; the line of largest area was the one that is measured strongest in 8 of 10 crystals (whose spectra we took from memory), and no efficiency was set against a measured one."}, "notes": ["Strongest means of largest area. Widths aren't calculated, and a narrow line may stand taller.", "Only a few kinds of bond are examined in naming a mode's motion, so it may also stretch others.", "Our tests of these vibrations against measurement had no crystal with a partly filled 4f shell in the core.", "Stability away from Γ wasn't calculated.", "The remaining notes are on the crystal's structure and ground state.", "Sm is calculated as trivalent, with its 4f electrons held in the core, so their moment and levels are left out. Its PAW file is pslibrary's, regenerated with an added f projector that was set by agreement with VASP.", "Sm's empty 4f level may really lie below the conduction band, and narrow the gap.", "The gap in r²SCAN is usually too narrow, unless a real 4f level lies inside it."], "caution": "Some of these results are doubtful; see the notes after them.", "structure": {"cell": {"a": 9.072, "b": 11.37, "c": 5.527}, "sites": [["Sm", "4a", 0, 0.1034, 0], ["Sm", "8b", 0.1928, 0.3942, 0.0454], ["Ga", "4a", 0, 0.3077, 0.5782], ["O", "4a", 0, 0.2845, 0.2488], ["O", "4a", 0, 0.4591, 0.7121], ["O", "8b", 0.1554, 0.2386, 0.7489], ["O", "8b", 0.1597, 0.0142, 0.2742]], "relaxed_in": "r²SCAN", "starting_structure": "a measured one from the Crystallography Open Database"}, "values": {"lines_allowed_by_symmetry": 57, "strongest_line_cm-1": 637, "strongest_line_percent_of_area": 12, "strongest_line_efficiency_1e-9_per_cm_per_sr": 42, "total_efficiency_1e-9_per_cm_per_sr": 340, "lines": [{"frequency_cm-1": 72, "symmetry": "A2", "area_percent_of_strongest": 2, "kinetic_energy_and_motion": "Sm 81%"}, {"frequency_cm-1": 100, "symmetry": "B1", "area_percent_of_strongest": 6, "kinetic_energy_and_motion": "Sm 94%"}, {"frequency_cm-1": 109, "symmetry": "B1", "area_percent_of_strongest": "<1", "kinetic_energy_and_motion": "Sm 93%"}, {"frequency_cm-1": 113, "symmetry": "B2", "area_percent_of_strongest": 10, "kinetic_energy_and_motion": "Sm 94%"}, {"frequency_cm-1": 113, "symmetry": "A1", "area_percent_of_strongest": 13, "kinetic_energy_and_motion": "Sm 91%"}, {"frequency_cm-1": 117, "symmetry": "A2", "area_percent_of_strongest": "<1", "kinetic_energy_and_motion": "Sm 95%"}, {"frequency_cm-1": 126, "symmetry": "A1", "area_percent_of_strongest": 24, "kinetic_energy_and_motion": "Sm 54%, Ga 38%"}, {"frequency_cm-1": 131, "symmetry": "A1", "area_percent_of_strongest": 2, "kinetic_energy_and_motion": "Sm 97%"}, {"frequency_cm-1": 135, "symmetry": "B2", "area_percent_of_strongest": "<1", "kinetic_energy_and_motion": "Sm 93%"}, {"frequency_cm-1": 135, "symmetry": "A2", "area_percent_of_strongest": "<1", "kinetic_energy_and_motion": "Sm 88%"}, {"frequency_cm-1": 144, "symmetry": "A2", "area_percent_of_strongest": 7, "kinetic_energy_and_motion": "Sm 73%, Ga 19%"}, {"frequency_cm-1": 158, "symmetry": "B1", "area_percent_of_strongest": 6, "kinetic_energy_and_motion": "Ga 42%, Sm 36%, O 22%; shifts GaO₄ groups"}, {"frequency_cm-1": 161, "symmetry": "B2", "area_percent_of_strongest": 3, "kinetic_energy_and_motion": "Sm 48%, Ga 38%"}, {"frequency_cm-1": 172, "symmetry": "A1", "area_percent_of_strongest": 24, "kinetic_energy_and_motion": "O 54%, Ga 27%, Sm 19%; shifts GaO₄ groups"}, {"frequency_cm-1": 173, "symmetry": "A2", "area_percent_of_strongest": "<1", "kinetic_energy_and_motion": "Sm 45%, Ga 35%, O 20%"}, {"frequency_cm-1": 181, "symmetry": "B2", "area_percent_of_strongest": 7, "kinetic_energy_and_motion": "Ga 47%, Sm 35%, O 18%; shifts GaO₄ groups"}, {"frequency_cm-1": 188, "symmetry": "B2", "area_percent_of_strongest": 2, "kinetic_energy_and_motion": "Sm 86%"}, {"frequency_cm-1": 193, "symmetry": "A1", "area_percent_of_strongest": 12, "kinetic_energy_and_motion": "Sm 51%, Ga 30%, O 18%"}, {"frequency_cm-1": 217, "symmetry": "B1", "area_percent_of_strongest": "<1", "kinetic_energy_and_motion": "Sm 79%"}, {"frequency_cm-1": 227, "symmetry": "A1", "area_percent_of_strongest": 13, "kinetic_energy_and_motion": "Sm 75%, O 18%"}, {"frequency_cm-1": 234, "symmetry": "A2", "area_percent_of_strongest": 41, "kinetic_energy_and_motion": "O 95%; turns GaO₄ groups"}, {"frequency_cm-1": 237, "symmetry": "B2", "area_percent_of_strongest": "<1", "kinetic_energy_and_motion": "Sm 54%, Ga 28%, O 19%"}, {"frequency_cm-1": 240, "symmetry": "B1", "area_percent_of_strongest": 3, "kinetic_energy_and_motion": "O 92%; turns GaO₄ groups"}, {"frequency_cm-1": 241, "symmetry": "A1", "area_percent_of_strongest": 15, "kinetic_energy_and_motion": "O 56%, Ga 24%, Sm 20%; stretches Sm–O"}, {"frequency_cm-1": 284, "symmetry": "A2", "area_percent_of_strongest": "<1", "kinetic_energy_and_motion": "O 90%; turns GaO₄ groups"}, {"frequency_cm-1": 304, "symmetry": "A1", "area_percent_of_strongest": 4, "kinetic_energy_and_motion": "O 88%; stretches Sm–O"}, {"frequency_cm-1": 306, "symmetry": "B1", "area_percent_of_strongest": 2, "kinetic_energy_and_motion": "O 83%; stretches Sm–O"}, {"frequency_cm-1": 312, "symmetry": "B2", "area_percent_of_strongest": 3, "kinetic_energy_and_motion": "O 81%; bends GaO₄ groups"}, {"frequency_cm-1": 329, "symmetry": "B1", "area_percent_of_strongest": 20, "kinetic_energy_and_motion": "O 94%; stretches Sm–O"}, {"frequency_cm-1": 329, "symmetry": "B2", "area_percent_of_strongest": 8, "kinetic_energy_and_motion": "O 97%; turns GaO₄ groups"}, {"frequency_cm-1": 336, "symmetry": "B2", "area_percent_of_strongest": 36, "kinetic_energy_and_motion": "O 95%; bends GaO₄ groups"}, {"frequency_cm-1": 341, "symmetry": "A1", "area_percent_of_strongest": 22, "kinetic_energy_and_motion": "O 87%; bends GaO₄ groups"}, {"frequency_cm-1": 344, "symmetry": "A2", "area_percent_of_strongest": 1, "kinetic_energy_and_motion": "O 96%; bends GaO₄ groups"}, {"frequency_cm-1": 344, "symmetry": "B1", "area_percent_of_strongest": 29, "kinetic_energy_and_motion": "O 98%; stretches Sm–O"}, {"frequency_cm-1": 345, "symmetry": "A1", "area_percent_of_strongest": 34, "kinetic_energy_and_motion": "O 96%; stretches Sm–O"}, {"frequency_cm-1": 351, "symmetry": "B1", "area_percent_of_strongest": 29, "kinetic_energy_and_motion": "O 97%; stretches Sm–O"}, {"frequency_cm-1": 365, "symmetry": "A2", "area_percent_of_strongest": 4, "kinetic_energy_and_motion": "O 95%; stretches Sm–O"}, {"frequency_cm-1": 378, "symmetry": "A2", "area_percent_of_strongest": 22, "kinetic_energy_and_motion": "O 96%; stretches Sm–O"}, {"frequency_cm-1": 394, "symmetry": "A1", "area_percent_of_strongest": 23, "kinetic_energy_and_motion": "O 84%, Ga 16%; bends GaO₄ groups"}, {"frequency_cm-1": 401, "symmetry": "A1", "area_percent_of_strongest": 8, "kinetic_energy_and_motion": "O 97%; stretches Sm–O"}, {"frequency_cm-1": 414, "symmetry": "B1", "area_percent_of_strongest": 65, "kinetic_energy_and_motion": "O 97%; stretches Sm–O"}, {"frequency_cm-1": 416, "symmetry": "A2", "area_percent_of_strongest": "<1", "kinetic_energy_and_motion": "O 98%; stretches Sm–O"}, {"frequency_cm-1": 417, "symmetry": "B2", "area_percent_of_strongest": 17, "kinetic_energy_and_motion": "O 89%; stretches Sm–O"}, {"frequency_cm-1": 440, "symmetry": "B2", "area_percent_of_strongest": 68, "kinetic_energy_and_motion": "O 94%; stretches Sm–O"}, {"frequency_cm-1": 481, "symmetry": "B1", "area_percent_of_strongest": 1, "kinetic_energy_and_motion": "O 90%; stretches Sm–O"}, {"frequency_cm-1": 511, "symmetry": "B2", "area_percent_of_strongest": "<1", "kinetic_energy_and_motion": "O 96%; stretches Sm–O"}, {"frequency_cm-1": 542, "symmetry": "A1", "area_percent_of_strongest": 11, "kinetic_energy_and_motion": "O 93%"}, {"frequency_cm-1": 547, "symmetry": "A2", "area_percent_of_strongest": 86, "kinetic_energy_and_motion": "O 94%; stretches Sm–O"}, {"frequency_cm-1": 554, "symmetry": "B2", "area_percent_of_strongest": 2, "kinetic_energy_and_motion": "O 89%; stretches Ga–O antisymmetrically"}, {"frequency_cm-1": 565, "symmetry": "A1", "area_percent_of_strongest": 2, "kinetic_energy_and_motion": "O 89%"}, {"frequency_cm-1": 568, "symmetry": "B2", "area_percent_of_strongest": 4, "kinetic_energy_and_motion": "O 92%; stretches Sm–O"}, {"frequency_cm-1": 578, "symmetry": "B1", "area_percent_of_strongest": 2, "kinetic_energy_and_motion": "O 94%; stretches Ga–O antisymmetrically"}, {"frequency_cm-1": 598, "symmetry": "A2", "area_percent_of_strongest": "<1", "kinetic_energy_and_motion": "O 91%"}, {"frequency_cm-1": 605, "symmetry": "A1", "area_percent_of_strongest": 11, "kinetic_energy_and_motion": "O 87%; stretches Ga–O antisymmetrically"}, {"frequency_cm-1": 627, "symmetry": "B2", "area_percent_of_strongest": 1, "kinetic_energy_and_motion": "O 96%; stretches Ga–O"}, {"frequency_cm-1": 637, "symmetry": "A1", "area_percent_of_strongest": 100, "kinetic_energy_and_motion": "O 99%; stretches Ga–O symmetrically"}, {"frequency_cm-1": 661, "symmetry": "B2", "area_percent_of_strongest": 3, "kinetic_energy_and_motion": "O 96%; stretches Ga–O"}], "optical_modes_by_where_symmetry_allows_them": {"Raman": "13A2", "Raman and infrared": "16A1 + 12B1 + 16B2"}, "mean_electronic_permittivity": 3.97}, "ground_state": {"method": "r²SCAN", "program": "our DFT code", "energy_above_hull_meV_per_atom": 0, "magnetic_order_without_4f_moments": "none"}, "notes_on_the_results": {"notes": ["The line at 547 cm⁻¹ is 86% as strong as the strongest, so a small error could make them change places.", "In the vibration at 637 cm⁻¹, with the largest move of an atom taken as 0.1 Å, the first-order changes of length include +0.05 to +0.10 Å for Ga–O (1.84 to 1.87 Å long, and changing most at 1.87) and −0.07 to +0.01 Å for Sm–O (2.26 to 2.64 Å long, and changing most at 2.33).", "For the three strongest lines, the sites with at least 15% of the kinetic energy are: O3 (66%) and O2 (22%) in the A1 line at 637 cm⁻¹; O4 (58%) and O3 (36%) in the A2 line at 547 cm⁻¹; O4 (78%) in the B2 line at 440 cm⁻¹. An element's sites are numbered in the structure's order.", "Polar modes are given at their transverse frequencies, with only the Raman area that is scattered within about 15 cm⁻¹ of those. Their longitudinal and oblique waves scatter at other frequencies, up to 668 cm⁻¹, and are left out of the lines, the total and the shares."]}, "run_times": {"this_property": ["Our DFT code, r²SCAN DFPT Γ-point phonons, permittivity and Born charges with their ground state (20 atoms, 36 k-points, 96-point k-mesh for the field's response in a reduced basis): 6.3 min on 16 vCPUs (AMD EPYC).", "Our DFT code, r²SCAN DFPT Raman tensors and χ⁽²⁾ with their ground state (20 atoms, 3×3×3 k-mesh, 96-point k-mesh for the field's response in a reduced basis): 14 min on 16 vCPUs (AMD EPYC).", "Together these used 5.4 vCPU-hours."]}}